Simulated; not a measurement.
{"material": "amorphous BaO on SiGe₃", "family": "amorphous insulators on silicon, germanium and other cubic channels", "design": {"channel": "SiGe3", "host": "Ba", "guest": null, "share": 0.2, "nitrogen": 0}, "what": "one periodic stack of amorphous BaO and SiGe₃(001), with two interfaces", "formula": "Ba53Ge64O69Si24", "method": "A stack is periodic, with two abrupt interfaces on SiGe₃(001), and has no native oxide, interlayer, hydrogen or fixed charge. The insulator has just enough extra anions to take the electrons of the faces' cut bonds. The channel is an unstrained, ordered cell of eight atoms, and not a random alloy. The insulator was melted and quenched between the faces by the learned potential PET-MAD, with every mass set to 25 u, under restraints that keep the channel whole, its back bonds free of anions, the anions apart and the film unpolarised. Then r²SCAN relaxed it for up to about eight steps at one k-point, with the channel's inner planes held, and lined up the two sides by the potentials at their atoms. The insulator's edges are medians over 6 cells of the glass alone, which PET-MAD quenched and r²SCAN relaxed. They are from PBE0 with 1/ε∞ of exact exchange, in one snapshot of PET-MAD's zero-point and 300 K vibrations. The channel's edges are HSE06's at r²SCAN's lattice, with the valence edge raised as spin–orbit coupling raises r²SCAN's. The code is our DFT code, but for the channel's lattice and spin–orbit shift and the glass's ε∞, which are VASP's.", "check_against_measurements": {"summary": "This method failed its check, against internal photoemission from one group on 12 channels and photoemission from seven groups on silicon. Between channels, a change in the insulator's conduction edge over the channel's valence edge was 0.68 eV off (root mean square), where 0.5 was allowed and predicting no change gives 0.70. A change of insulator was 0.69 eV off for electrons, against 0.64, and 0.87 for holes, against 0.92. Without silica, both were about twice as far off as predicting no change. Against internal photoemission, the conduction edges of insulators other than silica lay 0.5 eV too low on silicon, on average, and 0.5 eV too high on germanium. Barriers for holes were 0.7 eV too high on average, and Al₂O₃'s and HfO₂'s on silicon 0.9 to 2.3 eV too high. Nine of the alloy channels weren't compared, SiGe among them. The channel's gap, which the barrier for electrons subtracts, is unchecked, as are the density, the permittivity and the bonds.", "properties": {}}, "caveats": ["The potential feels no long-range field, and it sets where the ions near the interface end up, and so the interface's dipole. Melting eight pairs again in r²SCAN moved their mean barriers by up to 0.7 eV, and the standard errors leave that out.", "A stack has a gap if r²SCAN gives it over 0.3 eV at its one k-point. The others are averaged in, and the mean is unsound if they are the majority.", "By our own rule, a cell is partly crystallised if its cations' strongest Bragg peak is over half a perfect crystal's. Glassy ones have 0.15 to 0.4 of it, and some lie between.", "The hybrid's gaps of these glasses can miss those of real films by about 2 eV either way. Silica's is 9.9 eV against a measured 8.9 (Afanas'ev and Stesmans, 2000)."], "this_stack": {"electron_barrier_ev": 1.457, "hole_barrier_ev": 1.422, "r2scan_gap_at_one_k_point_ev": 1.298}, "mean_of_all_stacks": {"electron_barrier_ev": 1.298, "hole_barrier_ev": 1.581, "percent_with_a_gap": 100.0}, "partly_crystallised": false, "strongest_bragg_peak_of_the_cations": 0.303, "mean_atom_of_the_channel_faces": {"bonds_to_insulator_anions": 2.0, "bonds_to_insulator_cations": 0.0, "bonds_along_the_face": 0.0, "share_with_under_four_bonds": 0.0}, "largest_force_left_ev_angstrom": 0.09, "quench_ps": 13.8, "structure_from_learned_potential": {"lattice_angstrom": [[11.229, 0.0, 0.0], [0.0, 11.229, 0.0], [0.0, 0.0, 39.179]], "sites_fractional": [["Ge", 0.9884, 0.9942, 0.3569], ["Ge", 0.2801, 0.2671, 0.3563], ["Ge", 0.9931, 0.4805, 0.3573], ["Ge", 0.2629, 0.781, 0.3608], ["Ge", 0.5011, 0.9842, 0.3587], ["Ge", 0.7592, 0.2771, 0.3564], ["Ge", 0.4964, 0.4946, 0.3555], ["Ge", 0.7776, 0.7678, 0.3566], ["Ge", 0.3852, 0.1212, 0.3222], ["Ge", 0.3678, 0.6309, 0.3236], ["Ge", 0.8673, 0.1268, 0.3222], ["Ge", 0.8836, 0.624, 0.3217], ["Si", 0.1332, 0.3744, 0.3217], ["Si", 0.1303, 0.8854, 0.3223], ["Si", 0.632, 0.3873, 0.3193], ["Si", 0.6319, 0.8738, 0.3217], ["Si", 0.253, 0.0034, 0.287], ["Si", 0.2497, 0.5022, 0.2872], ["Si", 0.7483, 0.0, 0.2867], ["Si", 0.7551, 0.5065, 0.2858], ["Ge", 0.0021, 0.2504, 0.2876], ["Ge", 0.008, 0.755, 0.2873], ["Ge", 0.5061, 0.254, 0.2868], ["Ge", 0.5014, 0.7507, 0.2876], ["Ge", 0.1264, 0.1236, 0.2508], ["Ge", 0.3736, 0.3764, 0.2508], ["Ge", 0.1264, 0.6236, 0.2508], ["Ge", 0.3736, 0.8764, 0.2508], ["Ge", 0.6264, 0.1236, 0.2508], ["Ge", 0.8736, 0.3764, 0.2508], ["Ge", 0.6264, 0.6236, 0.2508], ["Ge", 0.8736, 0.8764, 0.2508], ["Ge", 0.0014, 0.9986, 0.2142], ["Ge", 0.2486, 0.2514, 0.2142], ["Ge", 0.0014, 0.4986, 0.2142], ["Ge", 0.2486, 0.7514, 0.2142], ["Ge", 0.5014, 0.9986, 0.2142], ["Ge", 0.7486, 0.2514, 0.2142], ["Ge", 0.5014, 0.4986, 0.2142], ["Ge", 0.7486, 0.7514, 0.2142], ["Ge", 0.3736, 0.1236, 0.1783], ["Ge", 0.3736, 0.6236, 0.1783], ["Ge", 0.8736, 0.1236, 0.1783], ["Ge", 0.8736, 0.6236, 0.1783], ["Si", 0.1264, 0.3764, 0.1783], ["Si", 0.1264, 0.8764, 0.1783], ["Si", 0.6264, 0.3764, 0.1783], ["Si", 0.6264, 0.8764, 0.1783], ["Si", 0.2486, 0.9986, 0.1433], ["Si", 0.2486, 0.4986, 0.1433], ["Si", 0.7486, 0.9986, 0.1433], ["Si", 0.7486, 0.4986, 0.1433], ["Ge", 0.0014, 0.2514, 0.1433], ["Ge", 0.0014, 0.7514, 0.1433], ["Ge", 0.5014, 0.2514, 0.1433], ["Ge", 0.5014, 0.7514, 0.1433], ["Ge", 0.1264, 0.1236, 0.1075], ["Ge", 0.3736, 0.3764, 0.1075], ["Ge", 0.1264, 0.6236, 0.1075], ["Ge", 0.3736, 0.8764, 0.1075], ["Ge", 0.6264, 0.1236, 0.1075], ["Ge", 0.8736, 0.3764, 0.1075], ["Ge", 0.6264, 0.6236, 0.1075], ["Ge", 0.8736, 0.8764, 0.1075], ["Ge", 0.0005, 0.999, 0.0691], ["Ge", 0.248, 0.2538, 0.0693], ["Ge", 0.0025, 0.4991, 0.0702], ["Ge", 0.2478, 0.7529, 0.0704], ["Ge", 0.5032, 0.9986, 0.0704], ["Ge", 0.7451, 0.2551, 0.0708], ["Ge", 0.4996, 0.501, 0.0684], ["Ge", 0.748, 0.7526, 0.0689], ["Ge", 0.3758, 0.1241, 0.035], ["Ge", 0.3691, 0.6286, 0.0328], ["Ge", 0.8674, 0.127, 0.0353], ["Ge", 0.8749, 0.6224, 0.034], ["Si", 0.1306, 0.3841, 0.0325], ["Si", 0.1287, 0.8764, 0.033], ["Si", 0.6288, 0.3796, 0.0323], ["Si", 0.6272, 0.8807, 0.0322], ["Si", 0.2701, 0.9859, 0.0003], ["Si", 0.2313, 0.5277, 0.996], ["Si", 0.7315, 0.0253, 0.9982], ["Si", 0.7725, 0.4835, 0.9981], ["Ge", 0.9793, 0.2713, 0.001], ["Ge", 0.0188, 0.7301, 0.9977], ["Ge", 0.5167, 0.2338, 0.9978], ["Ge", 0.4786, 0.774, 0.9968], ["Ba", 0.7433, 0.771, 0.9403], ["O", 0.597, 0.9628, 0.5515], ["O", 0.395, 0.9945, 0.6346], ["Ba", 0.5346, 0.1021, 0.6773], ["Ba", 0.9733, 0.6234, 0.7344], ["Ba", 0.3513, 0.4157, 0.6804], ["Ba", 0.0245, 0.9919, 0.9381], ["O", 0.8872, 0.6, 0.4735], ["O", 0.0371, 0.1194, 0.805], ["O", 0.5591, 0.7372, 0.482], ["Ba", 0.0238, 0.2806, 0.8571], ["O", 0.4717, 0.2645, 0.9553], ["O", 0.2825, 0.1311, 0.892], ["O", 0.8265, 0.1913, 0.5517], ["Ba", 0.4965, 0.275, 0.4339], ["O", 0.1218, 0.6136, 0.9834], ["O", 0.126, 0.4431, 0.892], ["Ba", 0.1196, 0.6432, 0.5258], ["O", 0.8769, 0.898, 0.4687], ["O", 0.5113, 0.3509, 0.6421], ["Ba", 0.7538, 0.4854, 0.4277], ["Ba", 0.4911, 0.0155, 0.7716], ["O", 0.0247, 0.0531, 0.3965], ["Ba", 0.959, 0.1587, 0.6601], ["O", 0.7175, 0.7815, 0.6211], ["O", 0.4768, 0.324, 0.5526], ["Ba", 0.9422, 0.5299, 0.9205], ["Ba", 0.7843, 0.7604, 0.5089], ["O", 0.4404, 0.6393, 0.6444], ["O", 0.9686, 0.7665, 0.9564], ["Ba", 0.5384, 0.3832, 0.7613], ["O", 0.1676, 0.1197, 0.565], ["Ba", 0.265, 0.6061, 0.8825], ["Ba", 0.8921, 0.0383, 0.7631], ["O", 0.7506, 0.9155, 0.8124], ["Ba", 0.793, 0.9779, 0.5897], ["O", 0.1677, 0.7619, 0.8405], ["O", 0.517, 0.737, 0.9545], ["Ba", 0.2617, 0.2666, 0.5108], ["O", 0.3243, 0.7079, 0.5521], ["O", 0.49, 0.8014, 0.7957], ["Ba", 0.5961, 0.8318, 0.8513], ["Ba", 0.7906, 0.2148, 0.9294], ["O", 0.6316, 0.281, 0.8124], ["O", 0.9358, 0.1048, 0.8897], ["O", 0.1424, 0.1396, 0.4706], ["Ba", 0.3577, 0.1888, 0.6013], ["Ba", 0.2123, 0.1615, 0.7562], ["O", 0.5457, 0.5733, 0.7215], ["O", 0.0077, 0.2167, 0.9596], ["O", 0.4691, 0.4988, 0.8761], ["O", 0.341, 0.132, 0.8095], ["O", 0.0029, 0.9546, 0.6395], ["Ba", 0.4116, 0.7493, 0.7014], ["Ba", 0.0408, 0.3207, 0.5853], ["O", 0.8509, 0.649, 0.6826], ["Ba", 0.6095, 0.175, 0.5191], ["O", 0.2996, 0.4832, 0.9627], ["O", 0.5857, 0.0464, 0.8782], ["O", 0.7443, 0.1102, 0.643], ["Ba", 0.6902, 0.2966, 0.6025], ["Ba", 0.4913, 0.5196, 0.5059], ["Ba", 0.4996, 0.8239, 0.6065], ["O", 0.3427, 0.4326, 0.4668], ["Ba", 0.4474, 0.2411, 0.8546], ["Ba", 0.2722, 0.0303, 0.4326], ["O", 0.602, 0.9191, 0.7141], ["Ba", 0.8608, 0.3804, 0.5095], ["O", 0.7286, 0.5461, 0.9634], ["Ba", 0.1871, 0.0112, 0.8432], ["Ba", 0.6763, 0.7385, 0.7604], ["O", 0.3925, 0.3773, 0.368], ["Ba", 0.3702, 0.5098, 0.5953], ["Ba", 0.9044, 0.6556, 0.6169], ["O", 0.8151, 0.6095, 0.7961], ["O", 0.2269, 0.3657, 0.6233], ["Ba", 0.4434, 0.0344, 0.9294], ["O", 0.8842, 0.8792, 0.3715], ["O", 0.8706, 0.2083, 0.4669], ["O", 0.2238, 0.0538, 0.967], ["O", 0.5271, 0.5434, 0.3972], ["O", 0.9354, 0.8393, 0.7379], ["O", 0.2179, 0.7459, 0.4025], ["O", 0.2004, 0.6792, 0.7223], ["Ba", 0.7843, 0.047, 0.4271], ["O", 0.984, 0.7909, 0.5575], ["O", 0.6972, 0.2532, 0.3964], ["Ba", 0.439, 0.8847, 0.5157], ["O", 0.0888, 0.426, 0.5332], ["Ba", 0.5137, 0.499, 0.9386], ["O", 0.2886, 0.9479, 0.746], ["O", 0.4356, 0.1026, 0.4758], ["O", 0.6286, 0.12, 0.9845], ["O", 0.8349, 0.3706, 0.8844], ["Ba", 0.2704, 0.5151, 0.4148], ["Ba", 0.7958, 0.8724, 0.68], ["O", 0.4236, 0.2527, 0.7242], ["O", 0.384, 0.8803, 0.3724], ["Ba", 0.6483, 0.5534, 0.6638], ["Ba", 0.0342, 0.2621, 0.4267], ["O", 0.8476, 0.4463, 0.6055], ["O", 0.3714, 0.8914, 0.9861], ["O", 0.558, 0.0105, 0.3993], ["O", 0.8687, 0.3819, 0.9845], ["O", 0.639, 0.3914, 0.4761], ["Ba", 0.2745, 0.7548, 0.7827], ["Ba", 0.1232, 0.8948, 0.7013], ["Ba", 0.6993, 0.4901, 0.8459], ["Ba", 0.5407, 0.7659, 0.421], ["Ba", 0.979, 0.0624, 0.5089], ["Ba", 0.9197, 0.7595, 0.8319], ["O", 0.8815, 0.3726, 0.3706], ["O", 0.04, 0.5189, 0.3984], ["Ba", 0.7617, 0.1175, 0.8425], ["Ba", 0.1479, 0.9182, 0.5922], ["Ba", 0.9721, 0.7448, 0.4283], ["O", 0.7874, 0.6896, 0.8818], ["Ba", 0.2219, 0.2791, 0.938], ["O", 0.7995, 0.9851, 0.964], ["O", 0.2503, 0.2299, 0.3987], ["O", 0.0288, 0.1026, 0.7151], ["O", 0.7479, 0.7107, 0.3975]]}, "structure_after_r2scan": {"lattice_angstrom": [[11.229, 0.0, 0.0], [0.0, 11.229, 0.0], [0.0, 0.0, 39.179]], "sites_fractional": [["Ge", 0.9837, 0.9889, 0.3577], ["Ge", 0.2759, 0.2611, 0.3566], ["Ge", 0.9893, 0.476, 0.3586], ["Ge", 0.2605, 0.778, 0.3612], ["Ge", 0.4967, 0.9817, 0.3583], ["Ge", 0.7572, 0.2753, 0.3568], ["Ge", 0.4886, 0.4886, 0.3565], ["Ge", 0.7742, 0.7629, 0.3566], ["Ge", 0.3831, 0.1206, 0.3218], ["Ge", 0.3644, 0.6264, 0.324], ["Ge", 0.8651, 0.1235, 0.3229], ["Ge", 0.8822, 0.6206, 0.3221], ["Si", 0.1292, 0.3711, 0.3227], ["Si", 0.1285, 0.8839, 0.323], ["Si", 0.6301, 0.3864, 0.3202], ["Si", 0.6293, 0.8714, 0.322], ["Si", 0.2515, 0.0017, 0.2868], ["Si", 0.2465, 0.4989, 0.2872], ["Si", 0.7466, 0.998, 0.2866], ["Si", 0.753, 0.5048, 0.2858], ["Ge", 0.9997, 0.2481, 0.2876], ["Ge", 0.0066, 0.7533, 0.2873], ["Ge", 0.5055, 0.2536, 0.2867], ["Ge", 0.499, 0.7482, 0.2876], ["Ge", 0.1264, 0.1236, 0.2508], ["Ge", 0.3736, 0.3764, 0.2508], ["Ge", 0.1264, 0.6236, 0.2508], ["Ge", 0.3736, 0.8764, 0.2508], ["Ge", 0.6264, 0.1236, 0.2508], ["Ge", 0.8736, 0.3764, 0.2508], ["Ge", 0.6264, 0.6236, 0.2508], ["Ge", 0.8736, 0.8764, 0.2508], ["Ge", 0.0014, 0.9986, 0.2142], ["Ge", 0.2486, 0.2514, 0.2142], ["Ge", 0.0014, 0.4986, 0.2142], ["Ge", 0.2486, 0.7514, 0.2142], ["Ge", 0.5014, 0.9986, 0.2142], ["Ge", 0.7486, 0.2514, 0.2142], ["Ge", 0.5014, 0.4986, 0.2142], ["Ge", 0.7486, 0.7514, 0.2142], ["Ge", 0.3736, 0.1236, 0.1783], ["Ge", 0.3736, 0.6236, 0.1783], ["Ge", 0.8736, 0.1236, 0.1783], ["Ge", 0.8736, 0.6236, 0.1783], ["Si", 0.1264, 0.3764, 0.1783], ["Si", 0.1264, 0.8764, 0.1783], ["Si", 0.6264, 0.3764, 0.1783], ["Si", 0.6264, 0.8764, 0.1783], ["Si", 0.2486, 0.9986, 0.1433], ["Si", 0.2486, 0.4986, 0.1433], ["Si", 0.7486, 0.9986, 0.1433], ["Si", 0.7486, 0.4986, 0.1433], ["Ge", 0.0014, 0.2514, 0.1433], ["Ge", 0.0014, 0.7514, 0.1433], ["Ge", 0.5014, 0.2514, 0.1433], ["Ge", 0.5014, 0.7514, 0.1433], ["Ge", 0.1264, 0.1236, 0.1075], ["Ge", 0.3736, 0.3764, 0.1075], ["Ge", 0.1264, 0.6236, 0.1075], ["Ge", 0.3736, 0.8764, 0.1075], ["Ge", 0.6264, 0.1236, 0.1075], ["Ge", 0.8736, 0.3764, 0.1075], ["Ge", 0.6264, 0.6236, 0.1075], ["Ge", 0.8736, 0.8764, 0.1075], ["Ge", 0.9996, 0.999, 0.0701], ["Ge", 0.2477, 0.2534, 0.07], ["Ge", 0.0023, 0.4984, 0.0707], ["Ge", 0.2475, 0.7515, 0.0709], ["Ge", 0.5025, 0.9992, 0.0713], ["Ge", 0.7447, 0.2547, 0.0712], ["Ge", 0.4994, 0.5, 0.0692], ["Ge", 0.7486, 0.7509, 0.07], ["Ge", 0.3734, 0.1226, 0.036], ["Ge", 0.3681, 0.6243, 0.0336], ["Ge", 0.8663, 0.1248, 0.0362], ["Ge", 0.8725, 0.6198, 0.0349], ["Si", 0.1282, 0.381, 0.0331], ["Si", 0.1238, 0.8738, 0.0344], ["Si", 0.6258, 0.3778, 0.0328], ["Si", 0.6259, 0.8779, 0.0344], ["Si", 0.2663, 0.9823, 0.0027], ["Si", 0.2287, 0.5239, 0.997], ["Si", 0.7289, 0.0201, 0.0004], ["Si", 0.7698, 0.4822, 0.9988], ["Ge", 0.9764, 0.269, 0.0015], ["Ge", 0.0147, 0.7274, 0.9985], ["Ge", 0.5145, 0.2298, 0.9982], ["Ge", 0.4783, 0.7727, 0.9993], ["Ba", 0.7378, 0.7716, 0.937], ["O", 0.5864, 0.9154, 0.5476], ["O", 0.3736, 0.9778, 0.6298], ["Ba", 0.5009, 0.0744, 0.6764], ["Ba", 0.9539, 0.5761, 0.7356], ["Ba", 0.3353, 0.3946, 0.6803], ["Ba", 0.022, 0.9854, 0.9393], ["O", 0.8677, 0.5862, 0.4747], ["O", 0.003, 0.0882, 0.8081], ["O", 0.5291, 0.7058, 0.4806], ["Ba", 0.9998, 0.2584, 0.8565], ["O", 0.4724, 0.2591, 0.9558], ["O", 0.263, 0.1032, 0.8937], ["O", 0.7942, 0.1741, 0.5508], ["Ba", 0.4776, 0.2381, 0.4321], ["O", 0.1231, 0.6156, 0.986], ["O", 0.1136, 0.4188, 0.8912], ["Ba", 0.075, 0.6273, 0.5236], ["O", 0.8469, 0.889, 0.4681], ["O", 0.4852, 0.2925, 0.6439], ["Ba", 0.7306, 0.4693, 0.4284], ["Ba", 0.4798, 0.9617, 0.7702], ["O", 0.0172, 0.0484, 0.3975], ["Ba", 0.9594, 0.1081, 0.6569], ["O", 0.6972, 0.7599, 0.6229], ["O", 0.4413, 0.2978, 0.5499], ["Ba", 0.9247, 0.5219, 0.9161], ["Ba", 0.7499, 0.7523, 0.5091], ["O", 0.4202, 0.6105, 0.6418], ["O", 0.9619, 0.7624, 0.9578], ["Ba", 0.5423, 0.3368, 0.7553], ["O", 0.1249, 0.1053, 0.5668], ["Ba", 0.2476, 0.5916, 0.8813], ["Ba", 0.8767, 0.9944, 0.7641], ["O", 0.7202, 0.8808, 0.8102], ["Ba", 0.7819, 0.945, 0.5874], ["O", 0.1422, 0.7403, 0.8423], ["O", 0.5188, 0.7377, 0.9574], ["Ba", 0.2343, 0.2465, 0.5125], ["O", 0.2746, 0.7084, 0.5558], ["O", 0.4661, 0.7489, 0.7925], ["Ba", 0.5681, 0.7795, 0.85], ["Ba", 0.7815, 0.2054, 0.9313], ["O", 0.6082, 0.2494, 0.814], ["O", 0.9133, 0.0862, 0.8921], ["O", 0.1258, 0.1135, 0.4713], ["Ba", 0.3302, 0.1802, 0.6011], ["Ba", 0.2016, 0.1112, 0.7524], ["O", 0.5293, 0.5285, 0.7191], ["O", 0.003, 0.213, 0.9605], ["O", 0.4686, 0.5361, 0.8781], ["O", 0.3152, 0.0701, 0.808], ["O", 0.9855, 0.8977, 0.6391], ["Ba", 0.3939, 0.7129, 0.702], ["Ba", 0.0098, 0.308, 0.5875], ["O", 0.8303, 0.6347, 0.6856], ["Ba", 0.5816, 0.1453, 0.5194], ["O", 0.2932, 0.4763, 0.9635], ["O", 0.5586, 0.003, 0.8777], ["O", 0.7394, 0.0748, 0.6428], ["Ba", 0.6715, 0.2627, 0.6054], ["Ba", 0.4696, 0.4853, 0.5041], ["Ba", 0.4807, 0.8039, 0.6051], ["O", 0.3136, 0.4025, 0.4661], ["Ba", 0.4245, 0.1848, 0.8495], ["Ba", 0.2474, 0.005, 0.431], ["O", 0.5783, 0.8764, 0.714], ["Ba", 0.8321, 0.363, 0.5097], ["O", 0.7259, 0.5456, 0.9644], ["Ba", 0.1546, 0.9782, 0.845], ["Ba", 0.6542, 0.6899, 0.7577], ["O", 0.3868, 0.3708, 0.3699], ["Ba", 0.3267, 0.5063, 0.5926], ["Ba", 0.891, 0.6435, 0.6182], ["O", 0.7937, 0.563, 0.7941], ["O", 0.1992, 0.3575, 0.6231], ["Ba", 0.4319, 0.0188, 0.9303], ["O", 0.8798, 0.8736, 0.3722], ["O", 0.8664, 0.207, 0.4658], ["O", 0.2185, 0.05, 0.9698], ["O", 0.5174, 0.5429, 0.3977], ["O", 0.9508, 0.7889, 0.7533], ["O", 0.2134, 0.7482, 0.4032], ["O", 0.1833, 0.6276, 0.7233], ["Ba", 0.7826, 0.0481, 0.4251], ["O", 0.9437, 0.7739, 0.5572], ["O", 0.687, 0.2509, 0.3957], ["Ba", 0.411, 0.8575, 0.5139], ["O", 0.0599, 0.4122, 0.5349], ["Ba", 0.5097, 0.5016, 0.9389], ["O", 0.2771, 0.9019, 0.7394], ["O", 0.4182, 0.064, 0.4753], ["O", 0.6253, 0.1143, 0.9873], ["O", 0.8173, 0.3554, 0.8855], ["Ba", 0.2699, 0.5158, 0.4158], ["Ba", 0.769, 0.855, 0.6785], ["O", 0.3964, 0.2153, 0.7246], ["O", 0.3828, 0.8759, 0.3726], ["Ba", 0.6383, 0.5343, 0.6598], ["Ba", 0.0385, 0.2611, 0.4292], ["O", 0.8106, 0.4317, 0.6116], ["O", 0.3674, 0.8867, 0.9893], ["O", 0.5529, 0.0125, 0.3987], ["O", 0.8657, 0.3793, 0.9864], ["O", 0.6149, 0.3589, 0.4753], ["Ba", 0.2406, 0.7268, 0.7813], ["Ba", 0.0944, 0.8373, 0.7017], ["Ba", 0.6777, 0.4598, 0.8442], ["Ba", 0.5388, 0.768, 0.421], ["Ba", 0.9553, 0.0513, 0.5093], ["Ba", 0.9008, 0.7292, 0.825], ["O", 0.8789, 0.3682, 0.3729], ["O", 0.0412, 0.5169, 0.3989], ["Ba", 0.7403, 0.0743, 0.8436], ["Ba", 0.1334, 0.8911, 0.5893], ["Ba", 0.9518, 0.7311, 0.4297], ["O", 0.7791, 0.6678, 0.881], ["Ba", 0.2145, 0.2721, 0.9363], ["O", 0.7957, 0.9781, 0.9663], ["O", 0.2465, 0.2109, 0.3979], ["O", 0.0071, 0.0493, 0.7137], ["O", 0.7418, 0.7016, 0.3968]]}, "definitions": "The barrier for holes is the channel's valence edge less the insulator's, and that for electrons is the insulator's conduction edge less the channel's. By our own rule, the glass's valence edge passes over one filled level for every 20 anions, which in oxides usually puts it 0.2 to 0.7 eV under the highest, and with nitrogen can put it further. Its conduction edge passes over up to as many empty levels that are spread over fewer than ten atoms.", "run_times": ["r²SCAN and HSE06 on the channel's crystal in our DFT code (8 atoms): 227 s on 16 vCPUs (AMD EPYC).", "melt, quench and vibrations of the glass with PET-MAD, 6 runs (88 atoms): 935 to 1,506 s each on 4 vCPUs (AMD EPYC).", "r²SCAN relaxation of the glass in our DFT code, 6 runs (88 atoms): 201 to 2,735 s each on 16 vCPUs (AMD EPYC, Intel Xeon).", "levels of the glass in our DFT code, once with HSE06 and twice with dielectric-dependent PBE0, 6 runs (88 atoms): 299 to 526 s each on 16 vCPUs (AMD EPYC, Intel Xeon).", "melt and quench of the insulator on the channel with PET-MAD, 10 runs (210 atoms): 761 to 1,339 s each on 16 vCPUs (AMD EPYC, Intel Xeon).", "r²SCAN relaxation of the stack in our DFT code, 10 runs (210 atoms): 324 to 861 s each on 16 vCPUs (AMD EPYC, Intel Xeon)."]}